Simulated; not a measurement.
{"series": "exchange with a surface group, as the face changes (reaction: Ga(CH₃)₃(g) + H* → Ga(CH₃)₂* + CH₄(g); crystal: InN; cover of the other sites: H)", "what_changes": "the face", "about": "These values are gathered from the members' own records, and the series may have further members that aren't given here. A pair of members is compared in the methods that have both. The methods disagree on it if two put it in opposite orders, each by more than any stated margin, and it's otherwise too close to tell if one is within that margin. Signs are counted likewise. A percentage is null where the mean size is within the margin. Agreement between methods doesn't show that they're right.", "quantities": [{"quantity": "the barrier from the lowest earlier minimum on the surface to the saddle, in eV", "methods_and_checks": ["Plane-wave PAW DFT on slabs in the DFT code, with no zero-point terms. A learned potential proposed the structures, r²SCAN+rVV10 converged them, and any other method is a single point on those. This sort of step hasn't been checked against measurements. Where 17 of our saddles' energies from the gas were set against experiments, mostly for small molecules on silicon and metals, r²SCAN+rVV10 was off by 0.38 eV on average (70% of their mean size), and too low in 16. On the same structures the error was 0.30 eV (55%) in rev-vdW-DF2, 0.28 eV (51%) in RPBE. RPBE has no dispersion term, so can put a state that dispersion binds, as it does a large adsorbed molecule, far too high. The methods' agreement is therefore also counted without it."], "members": [{"member": "(000-1), at a surface N atom, with one top atom in four uncovered", "r²SCAN+rVV10": 1.59, "HSE06-D3(BJ)": 1.7, "rev-vdW-DF2": 1.45, "RPBE": 1.45, "ωB97M-V": 1.85}, {"member": "(0001), at a surface In atom, with one top atom in four uncovered", "note": "Its own record lists a doubt. It counts from the gas bound at another site.", "r²SCAN+rVV10": 1.2, "HSE06-D3(BJ)": 1.27, "rev-vdW-DF2": 1.11, "RPBE": 1.22}, {"member": "(0001)-2×2 with N adatoms, at a surface N adatom", "note": "Its own record lists a doubt. Its barrier is out of a deeper well, in which a ligand has passed to the surface.", "r²SCAN+rVV10": 1.79, "HSE06-D3(BJ)": 1.9, "rev-vdW-DF2": 1.7, "RPBE": 1.75}], "agreement": {"margin": 0.03, "all methods but RPBE": {"on_each_member's_sign": {"agree": 3, "disagree": 0}, "on_each_pair's_order": {"agree": 3, "disagree": 0}}, "all methods": {"on_each_member's_sign": {"agree": 3, "disagree": 0}, "on_each_pair's_order": {"agree": 3, "disagree": 0}}, "HSE06-D3(BJ) against r²SCAN+rVV10": {"on_each_member's_sign": {"agree": 3, "disagree": 0}, "on_each_pair's_order": {"agree": 3, "disagree": 0}, "mean_difference": 0.0967, "mean_absolute_difference_as_percent_of_the_mean_size": 6.3, "mean_absolute_difference_in_changes_between_members_as_percent_of_their_mean_size": 6.8}, "rev-vdW-DF2 against r²SCAN+rVV10": {"on_each_member's_sign": {"agree": 3, "disagree": 0}, "on_each_pair's_order": {"agree": 3, "disagree": 0}, "mean_difference": -0.107, "mean_absolute_difference_as_percent_of_the_mean_size": 7.0, "mean_absolute_difference_in_changes_between_members_as_percent_of_their_mean_size": 8.5}, "RPBE against r²SCAN+rVV10": {"on_each_member's_sign": {"agree": 3, "disagree": 0}, "on_each_pair's_order": {"agree": 3, "disagree": 0}, "mean_difference": -0.0533, "mean_absolute_difference_as_percent_of_the_mean_size": 4.4, "mean_absolute_difference_in_changes_between_members_as_percent_of_their_mean_size": 27.1}}}, {"quantity": "the largest rise on the whole way from the reactants to the products, any desorption included, in eV", "methods_and_checks": ["Plane-wave PAW DFT on slabs in the DFT code, with no zero-point terms. A learned potential proposed the structures, r²SCAN+rVV10 converged them, and any other method is a single point on those. This sort of step hasn't been checked against measurements. Where 17 of our saddles' energies from the gas were set against experiments, mostly for small molecules on silicon and metals, r²SCAN+rVV10 was off by 0.38 eV on average (70% of their mean size), and too low in 16. On the same structures the error was 0.30 eV (55%) in rev-vdW-DF2, 0.28 eV (51%) in RPBE. RPBE has no dispersion term, so can put a state that dispersion binds, as it does a large adsorbed molecule, far too high. The methods' agreement is therefore also counted without it."], "members": [{"member": "(000-1), at a surface N atom, with one top atom in four uncovered", "r²SCAN+rVV10": 1.59, "HSE06-D3(BJ)": 1.7, "rev-vdW-DF2": 1.45, "RPBE": 1.45, "ωB97M-V": 1.85}, {"member": "(0001), at a surface In atom, with one top atom in four uncovered", "note": "Its own record lists a doubt. It counts from the gas bound at another site.", "r²SCAN+rVV10": 1.2, "HSE06-D3(BJ)": 1.27, "rev-vdW-DF2": 1.11, "RPBE": 1.22}, {"member": "(0001)-2×2 with N adatoms, at a surface N adatom", "note": "Its own record lists a doubt. Its barrier is out of a deeper well, in which a ligand has passed to the surface.", "r²SCAN+rVV10": 1.79, "HSE06-D3(BJ)": 1.9, "rev-vdW-DF2": 1.7, "RPBE": 1.75}], "agreement": {"margin": 0.03, "all methods but RPBE": {"on_each_member's_sign": {"agree": 3, "disagree": 0}, "on_each_pair's_order": {"agree": 3, "disagree": 0}}, "all methods": {"on_each_member's_sign": {"agree": 3, "disagree": 0}, "on_each_pair's_order": {"agree": 3, "disagree": 0}}, "HSE06-D3(BJ) against r²SCAN+rVV10": {"on_each_member's_sign": {"agree": 3, "disagree": 0}, "on_each_pair's_order": {"agree": 3, "disagree": 0}, "mean_difference": 0.0967, "mean_absolute_difference_as_percent_of_the_mean_size": 6.3, "mean_absolute_difference_in_changes_between_members_as_percent_of_their_mean_size": 6.8}, "rev-vdW-DF2 against r²SCAN+rVV10": {"on_each_member's_sign": {"agree": 3, "disagree": 0}, "on_each_pair's_order": {"agree": 3, "disagree": 0}, "mean_difference": -0.107, "mean_absolute_difference_as_percent_of_the_mean_size": 7.0, "mean_absolute_difference_in_changes_between_members_as_percent_of_their_mean_size": 8.5}, "RPBE against r²SCAN+rVV10": {"on_each_member's_sign": {"agree": 3, "disagree": 0}, "on_each_pair's_order": {"agree": 3, "disagree": 0}, "mean_difference": -0.0533, "mean_absolute_difference_as_percent_of_the_mean_size": 4.4, "mean_absolute_difference_in_changes_between_members_as_percent_of_their_mean_size": 27.1}}}, {"quantity": "the saddle's energy from the gas, in eV", "methods_and_checks": ["Plane-wave PAW DFT on slabs in the DFT code, with no zero-point terms. A learned potential proposed the structures, r²SCAN+rVV10 converged them, and any other method is a single point on those. This sort of step hasn't been checked against measurements. Where 17 of our saddles' energies from the gas were set against experiments, mostly for small molecules on silicon and metals, r²SCAN+rVV10 was off by 0.38 eV on average (70% of their mean size), and too low in 16. On the same structures the error was 0.30 eV (55%) in rev-vdW-DF2, 0.28 eV (51%) in RPBE. RPBE has no dispersion term, so can put a state that dispersion binds, as it does a large adsorbed molecule, far too high. The methods' agreement is therefore also counted without it."], "members": [{"member": "(000-1), at a surface N atom, with one top atom in four uncovered", "r²SCAN+rVV10": -0.28, "HSE06-D3(BJ)": -0.32, "rev-vdW-DF2": -0.11, "RPBE": 0.95, "ωB97M-V": -0.09}, {"member": "(0001), at a surface In atom, with one top atom in four uncovered", "note": "Its own record lists a doubt.", "r²SCAN+rVV10": 0.13, "HSE06-D3(BJ)": 0.11, "rev-vdW-DF2": 0.27, "RPBE": 1.22}, {"member": "(0001)-2×2 with N adatoms, at a surface N adatom", "note": "Its own record lists a doubt. Its barrier is out of a deeper well, in which a ligand has passed to the surface.", "r²SCAN+rVV10": -0.37, "HSE06-D3(BJ)": -0.48, "rev-vdW-DF2": -0.16, "RPBE": 0.75}], "agreement": {"margin": 0.03, "all methods but RPBE": {"on_each_member's_sign": {"agree": 3, "disagree": 0}, "on_each_pair's_order": {"agree": 3, "disagree": 0}}, "all methods": {"on_each_member's_sign": {"agree": 1, "disagree": 2}, "on_each_pair's_order": {"agree": 3, "disagree": 0}}, "HSE06-D3(BJ) against r²SCAN+rVV10": {"on_each_member's_sign": {"agree": 3, "disagree": 0}, "on_each_pair's_order": {"agree": 3, "disagree": 0}, "mean_difference": -0.0567, "mean_absolute_difference_as_percent_of_the_mean_size": 21.8, "mean_absolute_difference_in_changes_between_members_as_percent_of_their_mean_size": 18.0}, "rev-vdW-DF2 against r²SCAN+rVV10": {"on_each_member's_sign": {"agree": 3, "disagree": 0}, "on_each_pair's_order": {"agree": 3, "disagree": 0}, "mean_difference": 0.173, "mean_absolute_difference_as_percent_of_the_mean_size": 66.7, "mean_absolute_difference_in_changes_between_members_as_percent_of_their_mean_size": 14.0}, "RPBE against r²SCAN+rVV10": {"on_each_member's_sign": {"agree": 1, "disagree": 2}, "on_each_pair's_order": {"agree": 3, "disagree": 0}, "mean_difference": 1.15, "mean_absolute_difference_as_percent_of_the_mean_size": 441.0, "mean_absolute_difference_in_changes_between_members_as_percent_of_their_mean_size": 28.0}}}, {"quantity": "the adsorption energy, in eV", "methods_and_checks": ["Plane-wave PAW DFT on slabs in the DFT code, with no zero-point terms. A learned potential proposed the structures, r²SCAN+rVV10 converged them, and any other method is a single point on those. This sort of step hasn't been checked against measurements. Where 17 of our saddles' energies from the gas were set against experiments, mostly for small molecules on silicon and metals, r²SCAN+rVV10 was off by 0.38 eV on average (70% of their mean size), and too low in 16. On the same structures the error was 0.30 eV (55%) in rev-vdW-DF2, 0.28 eV (51%) in RPBE. RPBE has no dispersion term, so can put a state that dispersion binds, as it does a large adsorbed molecule, far too high. The methods' agreement is therefore also counted without it."], "members": [{"member": "(000-1), at a surface N atom, with one top atom in four uncovered", "r²SCAN+rVV10": -1.87, "HSE06-D3(BJ)": -2.02, "rev-vdW-DF2": -1.56, "RPBE": -0.5, "ωB97M-V": -1.94}, {"member": "(0001), at a surface In atom, with one top atom in four uncovered", "note": "Its own record lists a doubt.", "r²SCAN+rVV10": -1.06, "HSE06-D3(BJ)": -1.16, "rev-vdW-DF2": -0.85, "RPBE": 0.0}, {"member": "(0001)-2×2 with N adatoms, at a surface N adatom", "note": "Its own record lists a doubt. In its adsorbed state a bond of the surface's own has already changed. Its barrier is out of a deeper well, in which a ligand has passed to the surface.", "r²SCAN+rVV10": -0.85, "HSE06-D3(BJ)": -0.94, "rev-vdW-DF2": -0.51, "RPBE": 0.44}], "agreement": {"margin": 0.03, "all methods but RPBE": {"on_each_member's_sign": {"agree": 3, "disagree": 0}, "on_each_pair's_order": {"agree": 3, "disagree": 0}}, "all methods": {"on_each_member's_sign": {"agree": 1, "disagree": 1, "too_close_to_tell": 1}, "on_each_pair's_order": {"agree": 3, "disagree": 0}}, "HSE06-D3(BJ) against r²SCAN+rVV10": {"on_each_member's_sign": {"agree": 3, "disagree": 0}, "on_each_pair's_order": {"agree": 3, "disagree": 0}, "mean_difference": -0.113, "mean_absolute_difference_as_percent_of_the_mean_size": 9.0, "mean_absolute_difference_in_changes_between_members_as_percent_of_their_mean_size": 5.9}, "rev-vdW-DF2 against r²SCAN+rVV10": {"on_each_member's_sign": {"agree": 3, "disagree": 0}, "on_each_pair's_order": {"agree": 3, "disagree": 0}, "mean_difference": 0.287, "mean_absolute_difference_as_percent_of_the_mean_size": 22.8, "mean_absolute_difference_in_changes_between_members_as_percent_of_their_mean_size": 12.7}, "RPBE against r²SCAN+rVV10": {"on_each_member's_sign": {"agree": 1, "disagree": 1, "too_close_to_tell": 1}, "on_each_pair's_order": {"agree": 3, "disagree": 0}, "mean_difference": 1.24, "mean_absolute_difference_as_percent_of_the_mean_size": 98.4, "mean_absolute_difference_in_changes_between_members_as_percent_of_their_mean_size": 30.4}}}, {"quantity": "the reaction energy, in eV", "methods_and_checks": ["Plane-wave PAW DFT on slabs in the DFT code, with no zero-point terms. A learned potential proposed the structures, r²SCAN+rVV10 converged them, and any other method is a single point on those. This sort of step hasn't been checked against measurements. Where 17 of our saddles' energies from the gas were set against experiments, mostly for small molecules on silicon and metals, r²SCAN+rVV10 was off by 0.38 eV on average (70% of their mean size), and too low in 16. On the same structures the error was 0.30 eV (55%) in rev-vdW-DF2, 0.28 eV (51%) in RPBE. RPBE has no dispersion term, so can put a state that dispersion binds, as it does a large adsorbed molecule, far too high. The methods' agreement is therefore also counted without it."], "members": [{"member": "(000-1), at a surface N atom, with one top atom in four uncovered", "r²SCAN+rVV10": -0.97, "HSE06-D3(BJ)": -1.02, "rev-vdW-DF2": -0.87, "RPBE": -0.33, "ωB97M-V": -0.93}, {"member": "(0001), at a surface In atom, with one top atom in four uncovered", "note": "Its own record lists a doubt.", "r²SCAN+rVV10": -1.62, "HSE06-D3(BJ)": -1.69, "rev-vdW-DF2": -1.48, "RPBE": -0.92}, {"member": "(0001)-2×2 with N adatoms, at a surface N adatom", "note": "Its own record lists a doubt. Its barrier is out of a deeper well, in which a ligand has passed to the surface.", "r²SCAN+rVV10": -0.91, "HSE06-D3(BJ)": -0.98, "rev-vdW-DF2": -0.86, "RPBE": -0.55}], "agreement": {"margin": 0.03, "all methods but RPBE": {"on_each_member's_sign": {"agree": 3, "disagree": 0}, "on_each_pair's_order": {"agree": 2, "disagree": 0, "too_close_to_tell": 1}}, "all methods": {"on_each_member's_sign": {"agree": 3, "disagree": 0}, "on_each_pair's_order": {"agree": 2, "disagree": 1}}, "HSE06-D3(BJ) against r²SCAN+rVV10": {"on_each_member's_sign": {"agree": 3, "disagree": 0}, "on_each_pair's_order": {"agree": 3, "disagree": 0}, "mean_difference": -0.0633, "mean_absolute_difference_as_percent_of_the_mean_size": 5.4, "mean_absolute_difference_in_changes_between_members_as_percent_of_their_mean_size": 2.8}, "rev-vdW-DF2 against r²SCAN+rVV10": {"on_each_member's_sign": {"agree": 3, "disagree": 0}, "on_each_pair's_order": {"agree": 2, "disagree": 0, "too_close_to_tell": 1}, "mean_difference": 0.0967, "mean_absolute_difference_as_percent_of_the_mean_size": 8.3, "mean_absolute_difference_in_changes_between_members_as_percent_of_their_mean_size": 12.7}, "RPBE against r²SCAN+rVV10": {"on_each_member's_sign": {"agree": 3, "disagree": 0}, "on_each_pair's_order": {"agree": 2, "disagree": 1}, "mean_difference": 0.567, "mean_absolute_difference_as_percent_of_the_mean_size": 48.6, "mean_absolute_difference_in_changes_between_members_as_percent_of_their_mean_size": 47.9}}}]}